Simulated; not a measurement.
{"title": "A matched pair for the selective deposition of HfO₂: HfCp(NMe₂)₃, with BuSH as the inhibitor, on W(110) and on SiO₂", "precursor": "HfCp(NMe₂)₃ [(cyclopentadienyl)tris(dimethylamido)hafnium]", "inhibitor": "BuSH [butanethiol]", "co-reactant": "H₂O [water]", "series": ["Selective deposition: each precursor, after BuSH [butanethiol], on two surfaces. The first is bare W(110), and the second is amorphous SiO₂ with 4.1 OH per nm²", "Selective deposition: HfCp(NMe₂)₃ [(cyclopentadienyl)tris(dimethylamido)hafnium], after each inhibitor, on two surfaces. The first is bare W(110), and the second is amorphous SiO₂ with 4.1 OH per nm²"], "method": "Plane-wave PAW DFT, on periodic slabs. Learned potentials quenched any glass and proposed the poses and paths, and r²SCAN+rVV10 refined the lowest, so it gives the structures, bond lengths and charges. The other functionals' energies are single points on those structures, with hybrids only where the slab has a gap. A lower pose or path may exist, and only a few sorts of first reaction were searched. On a layer those were up to three sorts at what is left of the surface, and one attack on the inhibitor.", "known_errors": "Such calculations failed our test of whether they predict a measured selectivity. A kinetic rule, which we fixed beforehand, turned their energies into a call of growth on one surface, on the other, or with no selectivity. It was right for 22 of 50 published cases (44%), where always saying “no selectivity” is right for 25. Of the 25 selective cases it got 6 and had 3 backwards, and it called 9 of the other 25 selective. Where all the functionals agreed it was right for 19 of 38. On 24 further cases it got 11, as does that same guess. This tests the slabs, the energies and that rule together, and says nothing of any one energy's accuracy. The simpler comparisons of rates that are given here weren't tested themselves, and neither they nor the methods' agreement should be read as a forecast of whether or where a film grows. Each surface is one small, ideal patch, which is taken to stay as it is. A rate is that of the most reactive site that was found, however scarce, so a face with few such sites can seem as reactive as one with many. Steps, grain boundaries, dirt, later reactions, the precursor's decomposition in the gas and the growth of nuclei are left out, so a ratio of first steps' rates isn't a film's selectivity. This method's transition states missed our check against measurements: r²SCAN+rVV10 put 18 of 19, mostly of small molecules on silicon and metals, lower against the gas than experiments do, and was off by 0.38 eV on average (76% of their mean size, or 3.7 decades in a rate at 250 °C), and rev-vdW-DF2 by 0.30 eV (59%). A second check judged r²SCAN+rVV10's mean errors by pass marks that we fixed beforehand. Its measurements are mostly of small molecules, and its desorptions mostly of weakly bound ones, near 200 K. The 55 free-energy barriers to desorption from metals were 22% off, mostly too high, which passes, but is no better than guessing one value for all (rev-vdW-DF2 was 30% off, mostly too low, and misses). Without Au and Ag r²SCAN+rVV10's error is 32%, which would miss. The 31 on bare oxides and graphite were 18% off, which passes (rev-vdW-DF2 was 29% off, and misses). The 20 prefactors of desorption were 1.5 decades off, mostly too high, which only just passes, but is no better than guessing one value for all. The 16 free-energy barriers to a first reaction on metals were 26% off, mostly too low, which misses (rev-vdW-DF2 was 26% off, mostly too low, and misses). The 14 free-energy barriers to a layer's decomposition on metals were 51% off, mostly too high, which misses, and is no better than guessing one value for all (rev-vdW-DF2 was 50% off, and misses). The worst was four times too high, in a perfect layer that left its fragments no free site, and 3 more layers gave no value. The 10 chances that a precursor reacts at a collision were 4.2 decades off, too high in 8, which misses, and is no better than guessing one value for all (rev-vdW-DF2 was 4.0 decades off, too high in 8, and misses). About half of those references are our estimates from the dose that saturates a face, whereas the calculation is for its best site. The 12 chances that H₂ or CH₄ reacts at a collision with a metal were 1.6 decades off, too high in 12, which passes (rev-vdW-DF2 was 1.0 decades off, too high in 10, and passes). The 43 full layers' densities were 27% off, which misses. On metals the outcome was right for 42 of 43 molecules that react on heating, and 18 of 27 that leave whole, which misses. Another 5 of its slowest cases hadn't ended. No rate was checked for a precursor of Mo, Ru or Hf, on a native oxide, or for any precursor on a layer. The SiO₂ slab isn't in its lowest form. The values here count from the slab as it was prepared, unless they say otherwise.", "definitions": "Energies are electronic ones, in eV, with no zero-point term. A binding energy, a top and a reaction energy count from the surface and the molecule apart, and are negative where they lie lower. A reaction's top is its highest saddle, or what stands in for one, and its products may lie higher still. Its barrier is that top above the whole molecule's bound state, as it's given. No barrier was searched between that state and the gas or a path's start, so the desorption barrier is taken as the binding's size. A reaction's values are those of the site where its path was followed, and its product may lie lower at another. A table of the fastest reaction's rates takes each method's own fastest at each temperature. But on a layer each reaction's way in from the gas was followed too, and gives the top where it's the harder step. A layer's loss counts from the intact layer, with any co-reactant apart. It's that of one of the better-held molecules, so a weaker one may go sooner, and the last ones later. A method that has no value for it is given r²SCAN+rVV10's in the fates. Those and the uptakes are a freshly dosed layer's, before any co-reactant. A star marks what is bound to the surface, and ·H a molecule or ligand that has taken up a hydrogen.", "rates": {"about": "Rates are by transition-state theory, from each named method's energies on r²SCAN+rVV10's structures, with a value for each temperature. The spread is the range of the methods' logarithms. rev-vdW-DF2 and optB88-vdW are close kin, so their agreement shows little. Gases are ideal, with their translation, rigid rotation, symmetry number and spin. Calculated vibrations are r²SCAN+rVV10's harmonic ones, of the whole molecule and of the surface's light atoms that it engages. A small imaginary one counts as real, and any under 50 cm⁻¹ is raised to that. Estimated vibrations come from a rule of ours, which turns a gas's rigid motions into soft vibrations and is fitted to calculated ones, so their prefactors are only typical ones. On 919 calculated states, most of them outside that fit, it misses the free energy's thermal part by 12% on average (about 13-fold in a rate at 280 °C), and by far more with bulky ligands, so it's shifted to match a like calculated state where there is one. For a bulky precursor that is bonded or reacting on an insulator's layer, that shift instead comes from fits of ours to how tightly its structure is held, made on about 4,000 calculated states. With each face left out in turn, they miss those states' thermal part by 5% on average (about threefold in a rate at 250 °C). They're less sure in the most crowded states, and at a top that is no saddle. On a conductor's layer the same fits are used, and are less sure, since they were made on insulators. They're corrected there by half of their mean miss on the clean face, for that precursor or else for others. Every site is taken to cover 0.2 nm², to match the calculated one, to ignore its neighbours and to trap each molecule that strikes it while it's empty. Desorption follows from that by detailed balance. “At once” marks a constant over kT/h, about 10¹³ s⁻¹, where this theory fails and no spread is given. A reaction's rate is how fast an unreacted site is converted for good, if that were its only reaction. A product can fall back until its by-product leaves, or until a further step uses it up, which is assumed to take a second. Only the time that a site spends unreacted is counted, so a rate can exceed that step's. A reaction with no barrier, whose product lies below the bound molecule, is taken straight from the gas, with no wait as that molecule, so its rate is an upper limit. A layer's group that leaves as a molecule counts as lost only once it's in the gas. An H atom that splits off an arriving molecule on a metal is assumed not to return. The rate includes the wait for a molecule, so it can't exceed the collisions, and methods that all reach that limit may still differ on the barrier. Tunnelling, other conformers and a weakly bound molecule's free gliding are left out, so the spread isn't the whole error. These are single steps on an ideal face, and not rates of growth.", "celsius": [150, 250, 350], "pressures_Pa": {"precursor": 10, "inhibitor": 100, "co-reactant": 100}}, "surfaces": {"W(110)": {"is": "bare W(110)", "work_function_eV": {"r²SCAN+rVV10": 4.99}}, "SiO₂": {"is": "amorphous SiO₂ with 4.1 OH per nm²", "note": "This is one patch of 1.5 nm² of one glass, whose sites differ from each other and from other patches'. It has strained small rings, and hollows about 5 Å deep.", "slab's_band_edges_from_the_vacuum_eV": {"r²SCAN+rVV10": {"highest_filled": -8.15, "lowest_empty": -1.93}, "HSE06-D3(BJ)": {"highest_filled": -9.09, "lowest_empty": -1.75}}}}, "precursor_on_the_clean_surfaces": {"W(110)": {"cell": "1.13 nm², 64 atoms before the gas, 3×3 k-points and 510 eV", "doubts": ["Some of these results are doubtful; see the notes after them."], "whole_molecule": {"held_by": "3 bonds between its Hf and the face's W, 7 bonds between its C and the face's W and 2 bonds between its N and the face's W", "shortest_distances_Å": {"its Hf to the face's W": 2.91, "its C to the face's W": 2.22, "its N to the face's W": 2.3}, "its_most_stretched_bond": "Hf–C, by 90%", "bader_charge_of_the_bound_molecule_e": -1.34, "binding_energy_eV": {"r²SCAN+rVV10": -4.46, "rev-vdW-DF2": -3.85, "optB88-vdW": -3.6, "spread": "0.86 eV (19%)"}, "vibrations": "calculated", "desorption": {"log10_prefactor_per_second_at_250_C": 22.3, "log10_rate_constant_per_second": {"r²SCAN+rVV10": [-31.5, -21.2, -14.2], "rev-vdW-DF2": [-24.2, -15.3, -9.3], "optB88-vdW": [-21.2, -12.9, -7.2], "spread": [10.3, 8.3, 7.0]}}}, "fastest_reaction_by_r²SCAN+rVV10_at_250_C": {"equation": "HfCp(NMe₂)₃ → C₁₁H₂₂HfN₃* + H*, by C–H scission", "doubts": ["Its top is the highest structure on the lowest way through all that DFT's search calculated, and may be no true saddle.", "Some of these results are doubtful; see the notes after them."], "sort": "scission of one of its C–H bonds", "lengths_at_its_top_Å": {"C–H, parting": 1.48}, "bader_charge_of_the_gas's_atoms_at_its_end_e": -2.16, "vibrations": "calculated", "log10_prefactor_per_second_at_250_C": 12.9, "notes_on_the_results": {"doubts": ["An approximate top stands in for its transition state, so its rate is rough.", "On its path the molecule comes near its periodic image, so the values include that contact."]}}, "other_reactions": [{"equation": "HfCp(NMe₂)₃ → Hf(C₅H₅)(NMe₂)₂* + NMe₂*", "doubts": ["Some of these results are doubtful; see the notes after them."], "notes_on_the_results": {"doubts": ["On its path the molecule comes near its periodic image, so the values include that contact.", "Its reaction energy is that of a lower form of the product, to which no way was calculated."]}}, {"equation": "HfCp(NMe₂)₃ → Hf(NMe₂)₃* + C₅H₅*", "no_result": "DFT followed it, but its top, its product or its rate was unsound, so its values are left out. As calculated it wasn't clearly faster than those that are given, though it might be."}], "notes_on_the_results": {"doubts": ["The bound molecule comes within 2.2 Å of its periodic image, so its energy includes that contact.", "The bound molecule has a bond far longer than in the gas (Hf–C, by 90%), so it's only loosely called whole. Its binding, and the barriers that count from it, are those of a molecule that has already opened or partly come apart."]}}, "SiO₂": {"doubts": ["Some of these results are doubtful; see the notes after them."], "whole_molecule": {"held_by": "1 hydrogen bond between its N and the face's H", "shortest_distances_Å": {"its N to the face's H": 1.6}, "its_most_stretched_bond": "Hf–N, by 5%", "bader_charge_of_the_bound_molecule_e": 0.15, "binding_energy_eV": {"r²SCAN+rVV10": -1.3, "rev-vdW-DF2": -1.15, "optB88-vdW": -1.51, "HSE06-D3(BJ)": -1.37, "ωB97M-V": -1.32, "spread": "0.36 eV (28%)"}, "vibrations": "calculated", "desorption": {"log10_prefactor_per_second_at_250_C": 20.6, "log10_rate_constant_per_second": {"r²SCAN+rVV10": [6.2, 9.0, 10.9], "rev-vdW-DF2": [8.0, 10.4, 12.0], "optB88-vdW": [3.7, 6.9, 9.1], "HSE06-D3(BJ)": [5.4, 8.3, 10.3], "ωB97M-V": [6.0, 8.8, 10.7], "spread": [4.3, 3.5, 2.9]}}}, "fastest_reaction_by_r²SCAN+rVV10_at_250_C": {"equation": "O–H* + HfCp(NMe₂)₃ → O–Hf(C₅H₅)(NMe₂)₂* + HNMe₂", "sort": "exchange of its NMe₂ with the face's O–H", "lengths_at_its_top_Å": {"O–H, parting": 1.85, "H–N, forming": 1.02, "Hf–O, forming": 2.92}, "reaction_energy_with_the_by_product_in_the_gas_eV": {"r²SCAN+rVV10": -1.74, "rev-vdW-DF2": -1.66, "optB88-vdW": -1.95, "HSE06-D3(BJ)": -1.9, "ωB97M-V": -1.85, "spread": "0.29 eV (17%)"}, "desorption_barrier_of_the_by_product_eV": {"r²SCAN+rVV10": 0.58, "rev-vdW-DF2": 0.46, "optB88-vdW": 0.57, "HSE06-D3(BJ)": 0.44, "ωB97M-V": 0.62, "spread": "0.18 eV (31%)"}, "vibrations": "calculated"}, "other_reactions": [{"equation": "O–H* + HfCp(NMe₂)₃ → O–Hf(NMe₂)₃* + CpH", "doubts": ["Some of these results are doubtful; see the notes after them."], "r²SCAN+rVV10": {"reaction_energy_with_the_by_product_in_the_gas_eV": -0.67}, "notes_on_the_results": {"doubts": ["Another proposed path, which might be lower, came to nothing in DFT."]}}], "notes_on_the_results": {"doubts": ["One of its paths starts from a minimum at about -1.8 eV in r²SCAN+rVV10, which lies below the bound molecule but wasn't counted as whole. A molecule that settles there is held more firmly, and may face higher barriers, than is given."]}}}, "inhibitor_on_the_clean_surfaces": {"W(110)": {"cell": "1.13 nm², 64 atoms before the gas, 3×3 k-points and 510 eV", "whole_molecule": {"held_by": "2 bonds between its S and the face's W", "shortest_distances_Å": {"its S to the face's W": 2.42}, "bader_charge_of_the_bound_molecule_e": -0.22, "binding_energy_eV": {"r²SCAN+rVV10": -2.16, "rev-vdW-DF2": -1.87, "optB88-vdW": -1.83, "spread": "0.33 eV (15%)"}, "vibrations": "calculated", "desorption": {"log10_prefactor_per_second_at_250_C": 18.3, "log10_rate_constant_per_second": {"r²SCAN+rVV10": [-6.5, -1.8, 1.4], "rev-vdW-DF2": [-3.0, 1.1, 3.8], "optB88-vdW": [-2.5, 1.5, 4.2], "spread": [4.0, 3.3, 2.8]}}}, "fastest_reaction_by_r²SCAN+rVV10_at_250_C": {"equation": "BuSH → SBu* + H*, by S–H scission", "doubts": ["Some of these results are doubtful; see the notes after them."], "sort": "scission of its S–H bond", "bader_charge_of_the_gas's_atoms_at_its_end_e": -1.09, "vibrations": "calculated", "notes_on_the_results": {"doubts": ["No barrier was found on the path to its product, so its rate is an upper limit."]}}, "other_reactions": [{"equation": "BuSH → C₄H₉* + S* + H*, in which further bonds part too", "doubts": ["Some of these results are doubtful; see the notes after them."], "notes_on_the_results": {"doubts": ["Bonds other than its own changed too, and the energies include that.", "A path with a saddle 0.62 eV lower was passed over, for its poorer product or its other stages.", "Its reaction energy is that of a lower form of the product, to which no way was calculated."]}}]}, "SiO₂": {"whole_molecule": {"held_by": "2 hydrogen bonds between its S and the face's H", "shortest_distances_Å": {"its S to the face's H": 2.17}, "bader_charge_of_the_bound_molecule_e": 0.09, "binding_energy_eV": {"r²SCAN+rVV10": -0.94, "rev-vdW-DF2": -0.9, "optB88-vdW": -1.14, "HSE06-D3(BJ)": -1.03, "ωB97M-V": -0.94, "spread": "0.24 eV (26%)"}, "vibrations": "calculated", "desorption": {"log10_prefactor_per_second_at_250_C": 17.4, "log10_rate_constant_per_second": {"r²SCAN+rVV10": [7.6, 9.5, 10.8], "rev-vdW-DF2": [8.1, 9.9, 11.1], "optB88-vdW": [5.2, 7.5, 9.1], "HSE06-D3(BJ)": [6.5, 8.6, 10.0], "ωB97M-V": [7.6, 9.5, 10.8], "spread": [2.9, 2.4, 2.0]}}}, "fastest_reaction_by_r²SCAN+rVV10_at_250_C": {"equation": "OH* + BuSH → SBu* + H₂O", "sort": "condensation of its S–H with the face's O–H group", "lengths_at_its_top_Å": {"S–H, parting": 1.68, "Si–O, parting": 1.74, "H–O, forming": 1.16, "Si–S, forming": 2.47}, "desorption_barrier_of_the_by_product_eV": {"r²SCAN+rVV10": 0.2, "rev-vdW-DF2": 0.06, "optB88-vdW": 0.13, "HSE06-D3(BJ)": 0.06, "ωB97M-V": 0.17, "spread": "0.14 eV (70%)"}, "vibrations": "calculated", "log10_prefactor_per_second_at_250_C": 11.9}, "other_reactions": [{"equation": "BuSH → SBu* + H*, by S–H scission, opening one of the face's Si–O bonds", "notes_on_the_results": {"doubts": ["At 250 °C its product mostly falls back.", "A path with a saddle 0.12 eV lower was passed over, for its poorer product or its other stages."]}}]}}, "inhibitor_layers": {"W(110)": {"form": "a layer of C₄H₉S from BuSH, held by S–W bonds (BuSH → C₄H₉S* + ½ H₂)", "molecules_in_the_cell": 9, "molecules_per_nm2": 6.1, "height_Å": 8.1, "bonds_to_the_face": {"S–W": {"for_each_molecule": 2.9, "mean_Å": 2.48}}, "share_of_the_face_hidden_from_above": 0.99, "widest_opening_from_above_Å": 0.4, "widest_opening_with_one_missing_Å": 3.0, "energy_of_adding_the_first_eV": {"r²SCAN+rVV10": -2.84, "rev-vdW-DF2": -2.58, "optB88-vdW": -2.56, "spread": "0.28 eV (10%)"}, "loss_by_heat": {"equation": "C₄H₉S* → C₄H₉* + S*", "doubts": ["Some of these results are doubtful; see the notes after them."], "vibrations": "calculated and estimated", "notes_on_the_results": {"doubts": ["By r²SCAN+rVV10 at 250 °C its product mostly falls back, so its rate of crossing is an upper limit on its decomposing by this path.", "In C₄H₉S* → C₄H₉* + S* nothing was followed to the gas. Its products were reached by no joined path, and may still lie far above their lowest places. So the molecule may decompose nearly as fast as it crosses that top.", "Its reaction energy is that of a lower form of the product, to which no way was calculated.", "The layer is crowded, in that its weakest molecule gains 0.6 eV less than a lone one in r²SCAN+rVV10. Any one molecule's loss can relieve that, so a fast loss may only thin the layer."]}}, "loss_by_H₂O": {"equation": "C₄H₉S* + H₂O → BuSH + OH*", "doubts": ["Some of these results are doubtful; see the notes after them."], "note": "In r²SCAN+rVV10 its top is crossed far faster than this, and the rate is set by the escape of what leaves.", "vibrations": "calculated", "notes_on_the_results": {"doubts": ["This is of H₂O's binding. The face has rearranged under the bound molecule, in that 1 of its W–S bonds parted. The binding includes that, and no barrier to it was searched for.", "The layer is crowded, in that its weakest molecule gains 0.6 eV less than a lone one in r²SCAN+rVV10. Any one molecule's loss can relieve that, so a fast loss may only thin the layer."]}}}, "SiO₂": {"form": "a layer of C₄H₉S from BuSH, held by S–Si bonds, in place of some of the face's OH (BuSH + OH* → C₄H₉S* + H₂O)", "molecules_in_the_cell": 5, "molecules_per_nm2": 3.4, "height_Å": 3.5, "bonds_to_the_face": {"S–Si": {"for_each_molecule": 1.0, "mean_Å": 2.11}}, "share_of_the_face_hidden_from_above": 0.94, "widest_opening_from_above_Å": 1.6, "widest_opening_with_one_missing_Å": 2.4, "face's_protons_left_in_the_cell": {"O–H": 1}, "energy_of_adding_the_first_eV": {"r²SCAN+rVV10": 0.24, "rev-vdW-DF2": 0.19, "optB88-vdW": 0.06, "HSE06-D3(BJ)": 0.06, "ωB97M-V": 0.2, "spread": "0.18 eV (75%)"}, "notes_on_the_results": {"doubts": ["By r²SCAN+rVV10 this form wouldn't be taken up in 100 s at 100 Pa and then stay for a second, between 100 and 300 °C, so the layer may not form.", "At 200 °C, with the inhibitor at 100 Pa and what it gives off at 0.1 Pa, this layer's free energy is about 1.7 eV a cell above that of the clean face, by r²SCAN+rVV10 and a lone molecule's thermal terms. So it would fill only with more of the inhibitor, or less of that gas."]}}}, "precursor_on_a_full_layer": {"W(110)": {"note": "These take the layer as given, though r²SCAN+rVV10 doesn't show it to stay at 150 or 250 or 350 °C.", "cell": "1.48 nm², with 210 atoms in the slab and its layer, 2×2 k-points and a cutoff of 510 eV", "not_searched": ["The clean face's reaction HfCp(NMe₂)₃ → Hf(NMe₂)₃* + C₅H₅* wasn't searched here."], "whole_molecule": {"held_by": "no bond or hydrogen bond, going by distances", "shortest_distances_Å": {"its Hf to an inhibitor's H": 3.34}, "height_of_its_Hf_above_the_undisturbed_layer's_highest_heavy_atom_Å": 4.2, "bader_charge_of_the_bound_molecule_e": 0.01, "binding_energy_eV": {"r²SCAN+rVV10": -0.54, "rev-vdW-DF2": -0.47, "optB88-vdW": -0.73, "spread": "0.26 eV (48%)"}, "vibrations": "estimated", "desorption": {"log10_rate_constant_per_second": {"r²SCAN+rVV10": ["at once", "at once", "at once"], "rev-vdW-DF2": ["at once", "at once", "at once"], "optB88-vdW": [11.8, "at once", "at once"]}}}}, "SiO₂": "It wasn't calculated, since this layer isn't shown to stay at any of these temperatures, by any of the methods."}, "precursor_on_a_layer_with_one_molecule_missing": {"W(110)": {"note": "These take the layer as given, though r²SCAN+rVV10 doesn't show it to stay at 150 or 250 or 350 °C.", "cell": "1.48 nm², with 196 atoms in the slab and its layer, 2×2 k-points and a cutoff of 510 eV", "not_searched": ["The clean face's reaction HfCp(NMe₂)₃ → Hf(NMe₂)₃* + C₅H₅* wasn't searched here."], "whole_molecule": {"held_by": "no bond or hydrogen bond, going by distances", "shortest_distances_Å": {"its C to an inhibitor's H": 2.63}, "height_of_its_Hf_above_the_undisturbed_layer's_highest_heavy_atom_Å": 3.3, "bader_charge_of_the_bound_molecule_e": 0.01, "binding_energy_eV": {"r²SCAN+rVV10": -0.64, "rev-vdW-DF2": -0.55, "optB88-vdW": -0.84, "spread": "0.29 eV (45%)"}, "vibrations": "estimated", "desorption": {"log10_rate_constant_per_second": {"r²SCAN+rVV10": [12.8, "at once", "at once"], "rev-vdW-DF2": ["at once", "at once", "at once"], "optB88-vdW": [10.5, 12.1, "at once"]}}}, "notes_on_the_results": {"doubts": ["The search met a form of the layer that lies 0.20 eV below the one that it was given, and its energies count from that."]}}, "SiO₂": "It wasn't calculated, since this layer isn't shown to stay at any of these temperatures, by any of the methods."}, "comparison": {"about": "These are calculated steps on ideal slabs, and no forecast of whether or where a film grows, even where the methods agree. A rule that we built on such steps called 22 of 50 published cases of selective deposition rightly (44%), where always saying “no selectivity” gets 25. What follows comes from the same states as the rates above. The precursor's uptake is how often an empty site gains it for at least a second. Where the bound molecule stays that long, every collision is assumed to count, less any that a calculated saddle before that state turns back. Otherwise it's the collisions times the chance of its likeliest reaction that leaves its central atom there. It has a range where a product can fall back or carry that atom off, or where the whole molecule, if it ignored its neighbours, would fill most sites but leaves within a second, as the further step that uses that state up takes a second or no time. Where r²SCAN+rVV10 has a by-product leave within that second, its calculated exit is the further step, and gives no range. By our own criterion the inhibitor stays where a lone molecule takes the layer's form within 100 s at 100 Pa, and then can't return to the gas within a second. A form that loses an H to a metal, or an acidic one to a bare metallic nitride's N or a metal's adsorbed O (whose hop to the metal is assumed), stays instead unless it's over 0.2 eV uphill in free energy, with that H adsorbed or gone as H₂ at 0.1 Pa, and always where we lack the H's energy. The layer is then taken to be complete, unless heat removes one of its molecules, or takes one over the top of a scission on a metal (other than a β hydrogen's), within a second, which may only thin it, and the precursor then has no rate. Nor has it where a form that wouldn't last crosses such a top, or loses one of two fragments other than H, sooner than it returns to the gas. Otherwise, where no form stays the surface is taken to be clean, though a few molecules may still break there, and where only another form does, whose layer wasn't calculated, the precursor has no rate. A layer is full by our own cut-off on what a further molecule gains, and a missing molecule's site is as it was before the inhibitor came. Further bonds, cross-links and reactions of a molecule's leftover ligands are left out, and only a few sorts of loss were searched. A form that has given off a by-product is assumed not to return, though on a hydroxylated oxide it might, by taking a neighbouring OH's proton.", "the_inhibitor's_fate": {"W(110)": {"r²SCAN+rVV10": ["thins or decomposes", "thins or decomposes", "thins or decomposes"], "rev-vdW-DF2": ["thins or decomposes", "thins or decomposes", "thins or decomposes"], "optB88-vdW": ["thins or decomposes", "thins or decomposes", "thins or decomposes"]}, "SiO₂": {"r²SCAN+rVV10": ["reacts too slowly to stay", "reacts too slowly to stay", "reacts too slowly to stay"], "rev-vdW-DF2": ["reacts too slowly to stay", "reacts too slowly to stay", "reacts too slowly to stay"], "optB88-vdW": ["reacts too slowly to stay", "reacts too slowly to stay", "reacts too slowly to stay"], "HSE06-D3(BJ)": ["reacts too slowly to stay", "reacts too slowly to stay", "reacts too slowly to stay"], "ωB97M-V": ["reacts too slowly to stay", "reacts too slowly to stay", "reacts too slowly to stay"]}}, "log10_of_the_precursor's_uptake_on_W(110)_over_that_on_SiO₂": {"without the inhibitor": {"r²SCAN+rVV10": [0.0, 0.0, 0.0], "rev-vdW-DF2": [0.0, 0.0, 0.0], "optB88-vdW": [0.0, 0.0, 0.0], "spread": [0.0, 0.0, 0.0]}}, "at_250_C": {"without the inhibitor": "By r²SCAN+rVV10, on W(110) the precursor binds by 4.5 eV and stays, and is assumed to be taken up at every collision, which is an upper limit, as any barrier on its way in is left out. On W(110) its bound state already has a bond far longer than in the gas, and so is partly reacted. On SiO₂ the precursor is taken up by reacting (O–H* + HfCp(NMe₂)₃ → O–Hf(C₅H₅)(NMe₂)₂* + HNMe₂), at about 10^4 s⁻¹. Its calculated uptake is within tenfold on the two by all 3 methods. It's over 1 s⁻¹ on both by all 3 methods."}}, "run_times": {"about": "Measured hours of all the calculations that this pair draws on, most of which other records share. A card is a GPU.", "programs": ["dft", "dft", "PET-MAD-S 1.6.0", "dft-python", "simple-dftd3 1.7"], "r²SCAN+rVV10": {"core_hours": 1977.39, "card_hours": 0.39}, "rev-vdW-DF2": {"core_hours": 217.04}, "optB88-vdW": {"core_hours": 235.84}, "HSE06-D3(BJ)": {"core_hours": 2.63, "card_hours": 0.16}, "ωB97M-V": {"core_hours": 16.94, "card_hours": 0.31}, "searches, and other runs": {"core_hours": 672.1, "card_hours": 0.23}}}